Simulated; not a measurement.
{"formula": "FrW3Cl9", "space_group": "P-3", "property": "relaxed structure and formation energy", "method": {"name": "r²SCAN+U+rVV10 (U = 3 eV on W)", "program": "dft", "known_error": "On oxides and halides with a U in our tests, it missed measured formation enthalpies by 0.03 eV per atom and volumes by 2% on average."}, "notes": ["The values with spin–orbit coupling rest on a further run, with no atom moved and the spins started along c. All the others leave it out.", "The hull is built from a list of measured and predicted phases of these elements, in the same method. Most of those were relaxed by a learned potential and then loosely by DFT, which in a few left the potential's cell as it was.", "The energies of the metals with a U, and of O₂, F₂ and Cl₂, each have a shift that is fitted to measured formation enthalpies.", "A label such as Cl1 counts that element's sites, in the structure's order.", "The formation energy is relative to bcc Fr (a calculated form, as the solid has never been made), W's fitted energy and Cl₂'s fitted energy.", "Nearly all the compounds of Fr from which the hull is built are copies of like elements' compounds, so a missing competing phase is likelier than usual.", "Francium has no stable isotope, so this crystal is radioactive.", "The formation energy isn't corrected for spin–orbit coupling.", "The magnetic orders were compared without spin–orbit coupling, which is strong on W, and can change which is lowest.", "r²SCAN+U+rVV10 can choose the wrong magnetic order, or give one to a crystal that really has none."], "caution": "Some of these results are doubtful; see the notes after them.", "values": {"formation_energy_eV_per_atom": -1.13, "energy_above_hull_meV_per_atom": 128, "band_gap_eV": 2.11, "gap_is_direct": false, "least_direct_gap_eV": 2.15, "density_g_per_cm3": 5.49, "volume_Å3_per_atom": 25.46, "magnetic_order": "ferrimagnetic", "kind_of_order_is_decided_in_this_method": true, "net_moment_μB_per_formula_unit": 0.0, "band_gap_with_spin_orbit_eV": 1.91, "dimensions_of_bonding": 3, "is_polar": false, "nearest_neighbours_Å": {"W–Cl": 2.41, "Fr–Cl": 3.55}, "neighbours": {"Fr": "12 Cl at 3.55 to 3.88 Å [FrCl₁₂ cuboctahedron]", "W": "5 Cl (1 at 2.41, 1 at 2.43 and 3 at 2.44 Å) and 4 W (2 at 3.10 and 2 at 3.12 Å) [WCl₅ square pyramid]", "Cl1": "2 W at 2.43 and 2.44 Å (80° apart) and 1 Fr at 3.67 Å", "Cl2": "1 W at 2.41 Å and 2 Fr at 3.55 and 3.57 Å", "Cl3": "2 W at 2.44 Å (79° apart) and 1 Fr at 3.88 Å"}, "lowest_mixture_of_other_formulas": [{"formula": "WCl3", "space_group": "R-3", "share_of_atoms": 0.615, "formation_energy_eV_per_atom": -1.085}, {"formula": "Fr2WCl6", "space_group": "Fm-3m", "share_of_atoms": 0.346, "formation_energy_eV_per_atom": -1.706, "structure_is_by_analogy": true}, {"formula": "W", "share_of_atoms": 0.038}], "energy_above_that_mixture_meV_per_atom": 128}, "structure": {"cell": {"a": 9.41, "c": 8.63}, "sites": [["Fr", "2d", "1/3", "2/3", 0.1241], ["W", "6g", 0.0381, 0.2076, 0.6461], ["Cl", "6g", 0.0411, 0.227, 0.1761], ["Cl", "6g", 0.0789, 0.434, 0.8072], ["Cl", "6g", 0.1445, 0.7286, 0.5001]], "relaxed_in": "r²SCAN+U+rVV10 (U = 3 eV on W)", "before_relaxation": {"source": "a guess, made by putting other elements into another crystal's structure, with its cell estimated from like compounds, by learned potentials and a fit to DFT's volumes", "space_group": "P-3", "cell": {"a": 9.769, "c": 8.664}, "sites": [["Fr", "2d", "1/3", "2/3", 0.0455], ["W", "6g", 0.0081, 0.1846, 0.6155], ["Cl", "6g", 0.008, 0.1972, 0.1975], ["Cl", "6g", 0.0192, 0.3914, 0.7942], ["Cl", "6g", 0.1994, 0.7809, 0.4962]]}}, "notes_on_the_results": {"notes": ["DFT reaches this structure both by itself and after a learned potential has taken the relaxation's first steps. No distortion of lower symmetry was looked for, except any that an order of spins or orbitals brings, so the crystal may be unstable against one.", "The crystal's relaxation moved far from the starting structure.", "Through its 5 Cl, W shares corners with 4 W (W–Cl–W 79 to 80°). That count leaves out Fr.", "Another structure of this formula, one built by analogy with a form of CsW₃Cl₉, in space group P-3 too but with its atoms arranged differently, lies 29 meV per atom above the crystal.", "The lowest calculated mixture of competing phases rests on the fitted energy of W, with which that metal's compounds are usually off by 0.1 eV for each of its atoms, and seldom by over 0.3. Alloys and other metal-rich compounds of W are left out in r²SCAN+U+rVV10, and one of them might lower the mixture.", "Its opposed W moments are equal, as in an antiferromagnet, and it counts as ferrimagnetic only because the cell that was calculated lacks the symmetry that relates their sites in the structure that is given.", "In its magnetic order, a distortion shifts atoms by up to 0.08 Å, which is averaged out in the structure that is given. Before that averaging, W has 5 Cl at 2.41 to 2.45 Å.", "Occupations of the d shells' natural orbitals, out of 1 for each spin, with U = 3 eV on W: W, majority 0.98, 0.89, 0.80, 0.41, 0.34 and minority 0.32, 0.30, 0.24, 0.16, 0.12.", "The electrons with a U may settle in several states, and this is the lowest that a search found in this cell.", "The band gap is indirect, from L to M. Both edges of the gap belong to the spin of the positive moments. The least direct gap within one spin lies at L.", "The gap in r²SCAN+U+rVV10 may be too narrow, but a U on Mo or W can also open a gap in a crystal that is really a metal.", "A U works against bonds between atoms of Mo or W, and favours moments in their place: in our tests with r²SCAN, it removed the pairs of MoO₂'s measured structure, and took the real La₂Mo₂O₇ from 9 to 67 meV per atom above the hull. Here such atoms have moments and lie near enough to bond, so those moments, the structure and any gap may be false, and the crystal may seem more stable than it is."]}, "run_times": {"relaxation_and_ground_state": ["The learned potential PET-MAD, first guess at the structure, which DFT may not use (26 atoms): 18 s on 4 vCPUs (Intel Xeon).", "r²SCAN+U+rVV10 single point, 83 runs: from 19 s (26 atoms, 18 k-points, spin-polarised) to 27 min (26 atoms, 4×4×4 k-mesh, spin-polarised, light settings) on 16 vCPUs, summing to 4.5 h.", "r²SCAN+U+rVV10 single point, 7 runs (spin-polarised): from 5.5 min (52 atoms, 24 k-points, light settings) to 23 min (52 atoms, 32 k-points, light settings) on 32 vCPUs (Intel Xeon), summing to 85 min.", "r²SCAN+U+rVV10 search for the lowest filling of the orbitals, 5 runs (26 atoms, 9 k-points, spin-polarised, light settings): 75 s to 21 min each on 4 vCPUs (Intel Xeon), summing to 68 min.", "r²SCAN+U+rVV10 search for the lowest filling of the orbitals, 2 runs (26 atoms, 8 k-points, spin-polarised, light settings): 54 s to 23 min each on 16 vCPUs (Intel Xeon).", "r²SCAN+U+rVV10 relaxation, 21 runs: from 72 s (26 atoms, 18 k-points, spin-polarised, 2 steps) to 26 min (26 atoms, 3×3×3 k-mesh, spin-polarised, 10 steps) on 16 vCPUs, summing to 4.0 h.", "r²SCAN+U+rVV10 relaxation, 3 runs (26 atoms, spin-polarised): from 13 min (18 k-points, 6 steps) to 45 min (3×3×3 k-mesh, 12 steps) on 32 vCPUs (Intel Xeon), summing to 1.7 h.", "r²SCAN+U+rVV10 single point, with its SCF unconverged, 7 runs (spin-polarised): from 8.6 min (26 atoms, 64 k-points) to 27 min (52 atoms, 32 k-points, light settings) on 16 vCPUs (Intel Xeon), summing to 2.2 h.", "r²SCAN+U+rVV10 relaxation, with its SCF unconverged, 3 runs (26 atoms, spin-polarised): from 4.7 min (18 k-points) to 18 min (3×3×3 k-mesh, 2 steps) on 16 vCPUs (Intel Xeon), summing to 35 min.", "r²SCAN+U+rVV10 single point with band energies, 4 runs (26 atoms, spin-polarised): from 2.5 min (18 k-points, bands at 20 k-points) to 11 min (64 k-points, bands at 106 k-points) on 16 vCPUs (Intel Xeon), summing to 25 min.", "r²SCAN+U+rVV10+SOC single point with band energies (26 atoms, 18 k-points, bands at 20 k-points): 24 min on 16 vCPUs (Intel Xeon).", "r²SCAN+U+rVV10+SOC single point with band energies (26 atoms, 18 k-points, with a search for the band edges over many further k-points): 1.7 h on 32 vCPUs (Intel Xeon).", "Together these used 356 vCPU-hours."]}}